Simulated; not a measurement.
{"formula": "CsLiMnTe2", "space_group": "I-4m2", "property": "altermagnetism and spin splitting", "method": {"name": "r²SCAN+rVV10", "program": "dft", "known_error": "Its classing of a given order agreed with a second analysis for all 137 antiferromagnets in our tests, so it is as sure as the calculated order and structure."}, "notes": ["In the calculated order, spins are opposed in all of the Mn–Mn pairs at 4.54 Å and in none at 6.42 Å. The real crystal's pattern can be another.", "The values leave out spin–orbit coupling.", "The remaining notes are on the crystal's structure and ground state.", "Without a U, the gap in r²SCAN+rVV10 of a compound with moments on an open d shell can be several times too narrow.", "r²SCAN+rVV10 can choose the wrong magnetic order, or give one to a crystal that really has none."], "structure": {"cell": {"a": 4.539, "c": 15.416}, "sites": [["Cs", "2a", 0, 0, 0], ["Li", "2c", 0, 0.5, 0.25], ["Mn", "2d", 0, 0.5, 0.75], ["Te", "4e", 0, 0, 0.3514]], "relaxed_in": "r²SCAN+rVV10", "starting_structure": "a calculated one, made by putting other elements into a structure from the Materials Project or the Crystallography Open Database and relaxing it with the learned potential PET-OMat"}, "values": {"is_altermagnet": false, "largest_spin_moment_within_a_sphere_μB": 4.32}, "ground_state": {"method": "r²SCAN+rVV10", "program": "dft", "energy_above_hull_meV_per_atom": 0, "magnetic_order": "antiferromagnetic"}, "notes_on_the_results": {"notes": ["It isn't an altermagnet, since a translation takes one spin's atoms to the other's, which makes the two spins' bands the same at every k-point. None of the orders that were searched is one."]}}